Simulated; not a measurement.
{"formula": "ZrVFe", "space_group": "Amm2", "property": "magnetocrystalline anisotropy and orbital moments", "method": {"name": "r²SCAN with spin–orbit coupling, in the projected form, by second variation, summed by tetrahedra, without the spins' canting", "program": "dft", "known_error": "On 20 ferromagnetic metals in our tests, given their measured structures and orders, it had the measured easy direction for 16 and the anisotropy constant within a factor of two for 10, but another order can reverse its sign. r²SCAN has no unique form for spins that can tilt. On 60 random magnets with small cells, in the DFT code but with smearing, older PAW data and coarser k-meshes, the spin–orbit part in its multicollinear form, which we trust less, differed from the projected form's by a median of 21%, and had the other sign for 6."}, "notes": ["The anisotropy is for 0 K, and includes the dipolar energy. We haven't tested the orbital moments against measurements.", "The remaining notes are on the crystal's structure and ground state.", "r²SCAN puts the magnetic metals Cr, Fe and Co too low in energy beside many of their compounds, so one that has been made can seem unstable, most of all where that element is among its competing phases.", "r²SCAN can give a metal moments that are too large, or that the real one lacks, and can choose the wrong order."], "structure": {"cell": {"a": 8.362, "b": 5.129, "c": 8.799}, "sites": [["Zr", "4c", 0.1904, 0, 0], ["Zr", "4c", 0.3172, 0, 0.3319], ["V", "4c", 0.2545, 0, 0.6652], ["V", "4d", 0, 0.2447, 0.2563], ["Fe", "2a", 0, 0, 0.5025], ["Fe", "2b", 0.5, 0, 0.8362], ["Fe", "4e", 0.5, 0.2446, 0.0811]], "relaxed_in": "r²SCAN", "starting_structure": "a calculated one from the Materials Project"}, "values": {"anisotropy_constant_MJ_per_m3": 0.65, "anisotropy_energy_meV_per_magnetic_atom": 0.13, "easy_axis": "a", "hard_axis": "c", "direction_is_clear_of_the_k_point_error": true, "spin_magnetisation_T": 0.18, "orbital_moments_μB": {"spins along a": {"Zr1": -0.001, "Zr2": -0.01, "V1": -0.037, "V2": -0.006, "Fe1": 0.036, "Fe2": 0.046, "Fe3": 0.046}, "spins along b": {"Zr1": -0.003, "Zr2": -0.01, "V1": -0.026, "V2": -0.006, "Fe1": 0.036, "Fe2": 0.043, "Fe3": 0.043}}}, "ground_state": {"method": "r²SCAN", "program": "dft", "energy_above_hull_meV_per_atom": 11, "magnetic_order": "ferrimagnetic"}, "notes_on_the_results": {"notes": ["In the calculated order, spins are parallel out to 2.51 Å, and opposed in all of the Fe2–V1 pairs at 2.55 Å and in all of the Fe3–V1 pairs at 2.54 Å. That leaves out the V atoms with smaller moments. An element's sites are numbered as they come in the structure. The real crystal's pattern can be another.", "Spin–orbit coupling is added to the collinear state by second variation. In r²SCAN the spin moments within atomic spheres are Zr1 −0.16, Zr2 −0.36, V1 −1.34, V2 −0.18, Fe1 1.92, Fe2 2.40, Fe3 2.41 μB. The magnetic atoms are taken to be those of V1, Fe1, Fe2 and Fe3.", "The easiest direction is a. Spins along b cost 0.127 meV per magnetic atom more, and along c, the hardest, 0.179. The barrier between the first two is K = 0.65 MJ/m³, to within about 0.03 from the k-points and how they are summed.", "In meV per magnetic atom, the energy along b less that along a is made of +0.169 from spin–orbit coupling in second variation with smearing, +0.010 from removing the smearing and −0.051 from the dipolar fields between the atoms (without a sample's shape). Half the change in each element's spin–orbit energy is Zr +0.079, V +0.015, Fe +0.074. That splits what two elements cause together equally between them, and would add up to the first part if second order were exact.", "Orbital moments are means over a site's atoms, projected on orthogonalised (Löwdin) atomic orbitals, in second variation, and positive where parallel to the atom's spin.", "The anisotropy field 2|K|/M would be 9.1 T and the hardness 5.02, but no field, magnetic hardness or energy product is given as a value where μ₀M is under 0.2 T.", "The dipolar part is summed over the spin density of the run without spin–orbit coupling. It leaves out each atom's field on itself, taking an atom to be all the points that lie nearest to it. With touching spheres as the atoms, it would be −0.053 meV per magnetic atom, in place of −0.051.", "In its projected form, r²SCAN sees the spin density only along the direction that is being tested, so a tilt of the spins away from that direction has no exchange field. Symmetry lets the spins cant when they lie along some of these directions. The projected form leaves out the energy of that canting, which can exceed the whole anisotropy, and reverse its sign.", "The finest k-mesh has 2,048 points. The directions' energies are summed on it by tetrahedra, which have no smearing but converge more slowly with the k-mesh. The density, the spin and orbital moments and the elements' shares have a Gaussian smearing of 0.1 eV. The PAW data and the cutoff, of 561 eV, are the defaults of the DFT code.", "The remaining notes are on the crystal's structure and ground state.", "The crystal lies 11 meV per atom above another structure of this formula, one from Alexandria in space group Imma."]}, "run_times": {"this_property": ["r²SCAN single point (12 atoms, 256 k-points, spin-polarised): 79 s on 8 vCPUs (Intel Xeon).", "NumPy and SciPy, dipolar sum over the spin density: 7 s on 8 vCPUs (Intel Xeon).", "r²SCAN single point with force-theorem magnetic anisotropy, continued from the converged state (12 atoms, 256 k-points, 2,048-point k-mesh for the non-self-consistent bands, spin-polarised): 9.1 min on 8 vCPUs (Intel Xeon).", "Together these used 84 vCPU-minutes."]}}